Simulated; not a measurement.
{"formula": "Y6Ru5In", "space_group": "Cmmm", "property": "optical response and colour of a metal", "method": {"name": "r²SCAN", "program": "dft", "known_error": "In our tests on 21 metals, its reflectance near 633 nm missed the measured one by 4 percentage points in the median, but by 19 to 28 in copper, TiN and AuAl₂, and in an earlier test by 38 in VN."}, "notes": ["The spectrum is that of independent particles, without local fields or spin–orbit coupling. The free electrons' damping isn't calculated, but taken as 0.1 eV. The transitions between bands are smeared by 0.1 eV, and their lifetimes, which would smooth peaks and dips, are left out.", "A reflectance is a flat surface's at normal incidence, and the colour is that of its mirror reflection in daylight. They and ε are means over polarisations. The film is free-standing and has that mean ε, and the sunlight is AM1.5G. The sphere is far smaller than the wavelength, and a value for a range is a mean over photon energy. The dip is the lowest clear local minimum from 390 to 750 nm, and its place is only rough.", "The lowest plasmon is taken as the first energy at which ε₁ rises through zero with an ε₂ under 2, or under 5 if that zero is sharp. The strongest peak of energy loss can lie far higher. Over 8 eV ε₁ often grazes zero, so the plasmon can be many eV wide, and another zero could have counted. Its energy hasn't been tested against measurement."], "values": {"unscreened_plasma_energy_of_free_electrons_eV": 3.86, "least_unscreened_plasma_energy_over_polarisations_eV": 3.49, "polarisation_of_plasmon_and_onset": "along c", "lowest_plasmon_eV": 11.15, "interband_onset_eV": null, "reflectance_percent": {"450 nm": 39, "550 nm": 44, "633 nm": 54, "650 nm": 56}, "permittivity_at_633_nm": {"ε1": -4.6, "ε2": 12}, "dip_in_reflectance": {"wavelength_nm": 480, "reflectance_percent": 37}, "interband_ε2": {"0.5 eV": 88, "0.75 eV": 75, "1 eV": 40, "1.25 eV": 24, "1.5 eV": 18, "2 eV": 11, "3 eV": 13, "5 eV": 8.8}, "plasmonic_quality_−ε1/ε2_at_633_nm": 0.38, "colour_CIELAB": {"L*": 73, "a*": 7, "b*": 8, "C*": 10}, "sunlight_absorbed_by_an_opaque_piece_percent": 41, "daylight_through_a_10_nm_film_percent": 39, "width_of_hyperbolic_range_eV": 0.0, "absorption_of_a_small_sphere_in_water_um2_per_um3": {"400 to 700 nm": 19, "700 to 1350 nm": 5.7}, "mean_interband_ε2_from_800_to_2500_nm": 46}, "structure": {"cell": {"a": 4.867, "b": 14.614, "c": 6.929}, "sites": [["Y", "4k", 0, 0, 0.232], ["Y", "8n", 0, 0.3269, 0.244], ["Ru", "2b", 0.5, 0, 0], ["Ru", "4i", 0, 0.1665, 0], ["Ru", "4j", 0, 0.163, 0.5], ["In", "2c", 0.5, 0, 0.5]], "relaxed_in": "r²SCAN", "starting_structure": "a calculated one from the Alexandria database"}, "ground_state": {"method": "r²SCAN", "program": "dft", "energy_above_hull_meV_per_atom": 31, "magnetic_order": "none"}, "notes_on_the_results": {"notes": ["The free electrons' plasma energy is 3.86 eV (3.9 along a, 3.5 along b and 4.2 along c). The plasmon is given for light polarised along c, where the crystal conducts best. That polarisation's ε₁ first rises through zero at 2.39 eV, but with an ε₂ of 9.1 that is too damped to count as a plasmon. The lowest zero that is sharp, or has little loss, is the plasmon at 11.15 eV.", "Up to 8 eV, the mean ε₂ of the transitions between bands has a local peak of 15 at 3.7 eV. For light polarised along c, the ε₂ of the transitions between bands is already over 1 at 0.3 eV, the lowest energy that is looked at, so no onset is given. A clear window, in which it stays under 1 just above the plasmon, is looked for only where the plasmon lies under 5 eV.", "At 633 nm, depending on the polarisation, it reflects 51% along a, 53% along b and 59% along c, a contrast of 8 points.", "Between 0.5 and 5 eV, a small sphere of it in water absorbs with its most prominent peak at 2.32 eV, where its cross-section for each volume is 22 μm² per μm³ and ε is −1.1 + 9.4i for the polarisation that absorbs most. By 5 eV that cross-section has risen further, to 61. The sphere's plasmon needs ε₁ near −3.5 and a small ε₂.", "From 2.23 eV to 2.38 eV, ε₁ is negative for one polarisation and positive for another. But to count as hyperbolic it has to be larger in size than ε₂ in both, and no such range is 0.05 eV wide. Within that stretch it comes nearest at 2.33 eV, where ε is 0.92 + 10i along a, 0.81 + 10i along b and −0.97 + 9.3i along c."]}, "run_times": {"this_property": ["r²SCAN single point with independent-particle optics (12 atoms, 270 k-points, 135-point k-mesh for the optics, 207 bands, k·p interpolation between the k-points): 2.2 min on 4 vCPUs (AMD EPYC)."]}}